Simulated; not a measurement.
{"formula": "Sr4BiI5", "space_group": "C2/m", "property": "point defect", "of": {"defect": "Li on Sr's site", "site": ["Sr", "4i", 0.4955, 0, 0.7559]}, "method": {"name": "HSE06 supercell at one k-point, with the atoms held where r²SCAN+rVV10 left them after a search in PBEsol, and corrected for its size", "program": "VASP 6.6.1, with our DFT code for the band gap and the permittivities, and pydefect 0.10.1 for the correction", "known_error": "Only two deep acceptors' levels were checked, which were 0.06 and 0.13 eV deeper than measured; it binds localised holes less deeply than our study in r²SCAN, by up to 2 eV in the widest gaps."}, "notes": ["Only the nearest neighbours are listed, so longer bonds may be left out.", "The remaining notes are on the crystal's structure and ground state.", "Without spin–orbit coupling, the gap in r²SCAN+rVV10 of a compound of Pb, Bi or Po can be far wider than the real one, as it is in PbTe and Bi₂Te₃.", "With spin–orbit coupling a gap in r²SCAN+rVV10 is usually too narrow, so it needn't be nearer the real one than the gap without."], "caution": "Some of these results are doubtful; see the notes after them.", "structure": {"cell": {"a": 20.584, "b": 4.78, "c": 9.294, "beta": 106.03}, "sites": [["Sr", "4i", 0.1651, 0, 0.1063], ["Sr", "4i", 0.4955, 0, 0.7559], ["Bi", "2a", 0, 0, 0], ["I", "2c", 0, 0, 0.5], ["I", "4i", 0.3322, 0, 0.1509], ["I", "4i", 0.3278, 0, 0.6485]], "relaxed_in": "r²SCAN+rVV10", "starting_structure": "a calculated one from the Open Quantum Materials Database"}, "values": {"host_band_gap_eV": 1.99, "stable_charges": [0, -1], "further_charges_may_be_stable": true, "transition_levels": [{"charges": "0/-1", "above_valence_band_eV": 0.31, "below_conduction_band_eV": 1.68}]}, "ground_state": {"method": "r²SCAN+rVV10", "program": "our DFT code", "energy_above_hull_meV_per_atom": 7, "magnetic_order": "none"}, "repeats": [{"of": "the study of a defect in HSE06", "report": ["Our DFT code repeated one HSE06 run for each charge that counts, on the structure that was picked from VASP's runs, with its own PAW files. Counting from the valence-band top, it has (0/−1) at 0.31 eV (0.31 eV). VASP's values are in brackets. The gap, the step from the supercell's k-point to the true valence-band top and the permittivity weren't repeated. Our DFT code's orbitals weren't examined, so VASP's runs decide which states count.", "VASP finds no donor level, and the states that our DFT code repeated give none."], "run_times": {"this_calculation": ["Our DFT code, HSE06 single point, 3 runs (50 atoms, 1 k-point): from 2.4 min (charged cell) to 6.8 min (spin-polarised) on 16 vCPUs (Intel Xeon), summing to 13 min.", "pydefect, finite-size charge corrections: 3 s on 4 vCPUs (Intel Xeon).", "Our DFT code, r²SCAN+rVV10 single point with band energies (10 atoms, 48 k-points, bands at 26 k-points): 10 s on 16 vCPUs (Intel Xeon).", "Together these used 3.4 vCPU-hours."]}}], "notes_on_the_results": {"notes": ["Charges from +1 to −1 were calculated, in a supercell of 50 atoms whose images lie 12.5 Å apart. There, at one mean-value k-point, away from Γ, VASP relaxed ten defect structures with PBEsol, and then, with r²SCAN+rVV10, the best at each charge that the defect held. A relaxation stops, often at its first step in the second functional, once it is predicted to gain under 4 meV more in the first or 8 meV in the second, and that gain is counted. One that runs out of steps may have up to 50 meV left. The size correction (after Kumagai and Oba) uses a static permittivity of 6.2 to 8.0 by axis. Of two sites it is on the one that is lowest at a charge of −1, by 0.03 eV in PBEsol. Its other charges were started only there, and on another site its levels may differ.", "VASP then ran HSE06 on three of the defect's structures and on the perfect cell, with the atoms held. Those are the states that were stable in r²SCAN or might become so, and the hybrid hasn't tested any other charge. The valence-band top is the perfect cell's highest level, moved by r²SCAN's step from its k-point to the true top, and the gap of 2.0 eV is HSE06's by our DFT code. These values leave out spin–orbit coupling, which narrows the ground state's gap by 0.28 eV.", "As the Fermi level rises through the gap, the defect's charge goes from 0 to −1. (0/−1) lies 0.31 eV above the valence-band top and 1.68 eV below the conduction-band bottom. No positive state was found to be stable in the gap (but no starting structure put a second hole into the first one's distortion).", "Counting from the valence-band top, the study from r²SCAN+rVV10's energies, in the same gap, has (0/−1) at 0.56 eV. That study's energy at a charge of 0 isn't plain r²SCAN's, whose self-interaction tends to spread a carrier. The trapped hole's energy is taken from its orbital, as calculated in the same structure without that carrier.", "At a charge of −1, it has 2 Bi at 2.85 Å and 1 I at 2.94 Å, where Sr had 2 Bi at 3.28 Å and 4 I at 3.32 to 3.41 Å (of which 3 I are now 3.84 to 4.00 Å away), and lies 0.8 Å off the site. At a charge of 0, with one unpaired electron and 72% of the atoms' spin on two Bi, it has 1 I at 2.85 Å and 2 Bi at 2.96 Å, where Sr had 2 Bi at 3.28 Å and 4 I at 3.32 to 3.41 Å (of which 3 I are now 3.64 to 3.90 Å away), and lies 0.5 Å off the site.", "With self-interaction taken out, the study in r²SCAN traps a hole 0.56 eV from the valence-band top, at a charge of 0. Methods can differ by half an eV or more on such a carrier, even on one structure."]}, "run_times": {"this_property": ["Our DFT code, r²SCAN single point, 2 runs (10 atoms): 7 s (24 k-points) and 32 s (96 k-points) on 4 vCPUs.", "Our DFT code, r²SCAN single point with band energies (10 atoms, 24 k-points, bands at 74 k-points): 14 s on 16 vCPUs (Intel Xeon).", "Our DFT code, r²SCAN single point with band energies, 2 runs (10 atoms): 13 s (48 k-points, bands at 4 k-points) and 30 s (24 k-points, bands at 37 k-points) on 4 vCPUs (Intel Xeon).", "Our DFT code, HSE06 single point with band energies (10 atoms, 30 k-points, bands at 2 k-points): 2.5 min on 16 vCPUs (Intel Xeon).", "Our DFT code, r²SCAN DFPT Γ-point phonons, permittivity and Born charges with their ground state (10 atoms, 36 k-points, further k-points of its own for the field's response): 2.2 min on 16 vCPUs (Intel Xeon).", "pydefect, finite-size charge corrections, 17 runs: 2 to 4 s each on 4 vCPUs, summing to 42 s.", "Its runs, timed or not, include those on the perfect crystal, and the semilocal search for the defect's structures."]}}